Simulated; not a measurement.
{"formula": "Zn(HSO4)2", "space_group": "P2_1/c", "property": "relaxed structure and formation energy", "method": {"name": "r²SCAN", "program": "dft", "known_error": "On oxides and halides in our tests, it missed measured formation enthalpies by 0.07 eV per atom and volumes by 1% on average. Its competing phases and elements may have used one too. Put on one zero, their energies agreed within 0.13 meV per atom in nine of ten, but about one magnetic run in fifty ended in another state."}, "notes": ["A learned potential took the relaxation's first steps, and DFT finished it. No distortion of lower symmetry was looked for, except any that an order of spins or orbitals brings, so the crystal may be unstable against one.", "The hull is built from a list of measured and predicted phases of these elements, in the same method. Most of those were relaxed by a learned potential and then loosely by DFT, which in a few left the potential's cell as it was.", "A label such as O1 counts that element's sites, in the structure's order.", "The formation energy is relative to hcp Zn, H₂ molecules, orthorhombic S₈ and O₂ molecules.", "Our list of phases has no other structure of this formula, so none was compared.", "The gap in r²SCAN is typically 20 to 30% too narrow, by our tests."], "structure": {"cell": {"a": 4.888, "b": 8.324, "c": 8.061, "beta": 117.83}, "sites": [["Zn", "2a", 0, 0, 0], ["H", "4e", 0.4257, 0.018, 0.6481], ["S", "4e", 0.3296, 0.6785, 0.2778], ["O", "4e", 0.0664, 0.6278, 0.3027], ["O", "4e", 0.3029, 0.6522, 0.7208], ["O", "4e", 0.3175, 0.5869, 0.1063], ["O", "4e", 0.3737, 0.1469, 0.0585]], "relaxed_in": "r²SCAN", "before_relaxation": {"source": "a calculated one from the Materials Project", "space_group": "P2_1/c", "cell": {"a": 4.976, "b": 8.377, "c": 8.315, "beta": 117.13}, "sites": [["Zn", "2a", 0, 0, 0], ["H", "4e", 0.4435, 0.0206, 0.6568], ["S", "4e", 0.3387, 0.6765, 0.2797], ["O", "4e", 0.084, 0.623, 0.3084], ["O", "4e", 0.303, 0.6546, 0.7212], ["O", "4e", 0.3303, 0.5836, 0.114], ["O", "4e", 0.3668, 0.1504, 0.0627]]}}, "values": {"formation_energy_eV_per_atom": -1.377, "energy_above_hull_meV_per_atom": 0, "cohesive_energy_eV_per_atom": 4.05, "band_gap_eV": 5.77, "gap_is_direct": true, "least_direct_gap_eV": 5.77, "density_g_per_cm3": 2.97, "volume_Å3_per_atom": 11.16, "magnetic_order": "none", "dimensions_of_bonding": 3, "is_polar": false, "nearest_neighbours_Å": {"H–O": 0.99, "S–O": 1.45, "Zn–O": 2.06}, "neighbours": {"Zn": "6 O (4 at 2.06 and 2 at 2.12 Å) [ZnO₆ octahedron]", "H": "1 O at 0.99 Å, facing 1 O at 1.68 Å (O–H···O 160°)", "S": "4 O at 1.45 to 1.56 Å", "O1, O2 and O4": "1 S at 1.45 to 1.47 Å and 1 Zn at 2.06 to 2.12 Å (S–O–Zn 136 to 139°)", "O3": "1 H at 0.99 Å and 1 S at 1.56 Å"}, "lowest_mixture_of_other_formulas": [{"formula": "Zn(H2SO4)2(HSO4)2", "space_group": "P2_1/c", "share_of_atoms": 0.415, "formation_energy_eV_per_atom": -1.285, "structure_is_from": "the Materials Project"}, {"formula": "ZnS2O7", "space_group": "P-1", "share_of_atoms": 0.308, "formation_energy_eV_per_atom": -1.439, "structure_is_by_analogy": true}, {"formula": "ZnSO4·H2O", "space_group": "C2/c", "share_of_atoms": 0.277, "formation_energy_eV_per_atom": -1.427, "structure_is_from": "the Materials Project"}], "energy_above_that_mixture_meV_per_atom": -6}, "notes_on_the_results": {"notes": ["Through its 6 O, Zn shares corners with 6 S. Through its 4 O, S shares corners with 3 Zn.", "The relaxed crystal is itself among the listed phases, one from the Materials Project, and the Materials Project or the COD lists a sample in its space group.", "No moments survive from a start with parallel spins.", "The band gap is direct, at Γ."]}, "run_times": {"relaxation_and_ground_state": ["The learned potential PET-MAD, first guess at the structure, which DFT may not use (26 atoms): 20 s on 4 vCPUs (Intel Xeon).", "r²SCAN single point, 2 runs (26 atoms): 10 s (36 k-points, spin-polarised) and 11 s (144 k-points) on 16 vCPUs (AMD EPYC).", "r²SCAN relaxation (26 atoms, 36 k-points, 6 steps): 10 s on 16 vCPUs (AMD EPYC).", "r²SCAN single point with band energies (26 atoms, 36 k-points, bands at 95 k-points): 14 s on 16 vCPUs (AMD EPYC).", "r²SCAN single point with band energies (26 atoms, 36 k-points, bands at 5 k-points): 19 s on 4 vCPUs (Intel Xeon).", "Together these used 15 vCPU-minutes."]}}